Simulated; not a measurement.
{"formula": "BaMgCr2O8", "space_group": "P-3m1", "property": "infrared spectrum", "method": {"name": "r²SCAN, from the harmonic vibrations at Γ and the Born charges", "program": "dft", "known_error": "In our tests of r²SCAN on 200 measured infrared and Raman lines of 41 crystals, half of the frequencies were within 1.6% and nine in ten within 7%, soft ones worst, but no intensity was compared with a measurement."}, "notes": ["By symmetry, the optical modes are 4A1g + 5Eg, seen in Raman spectra alone; 5A2u + 6Eu, seen in infrared spectra alone; and A1u + A2g, seen in neither.", "Only a few kinds of bond are examined in naming a mode's motion, so it may also stretch others.", "The lines are at their harmonic, transverse frequencies. Stability away from Γ wasn't calculated. Intensities are areas, averaged over directions and for a mole of the formula as it's written. A relative one has the largest as 100, and is null where symmetry forbids the line. Brackets give the direction of the field that is absorbed. Only the main shares of the kinetic energy are given.", "The remaining notes are on the crystal's structure and ground state.", "In a chromate or an alkali metal's vanadate, the gap in r²SCAN can be too wide, as four were by 15 to 23% in our tests."], "caution": "Some of these results are doubtful; see the notes after them.", "structure": {"cell": {"a": 5.441, "c": 7.231}, "sites": [["Ba", "1a", 0, 0, 0], ["Mg", "1b", 0, 0, 0.5], ["Cr", "2d", "1/3", "2/3", 0.2488], ["O", "2d", "1/3", "2/3", 0.0237], ["O", "6i", 0.1681, 0.8319, 0.3195]], "relaxed_in": "r²SCAN", "starting_structure": "a calculated one from the Alexandria database"}, "values": {"infrared_active_lines": 11, "strongest_line_cm-1": 939, "its_intensity_km_per_mol": 4035, "total_intensity_km_per_mol": 7186, "highest_polar_longitudinal_frequency_cm-1": 1030, "lines": [{"frequency_cm-1": 7, "symmetry": "A2g", "relative_intensity": null, "raman_active": false, "kinetic_energy": "O 100%", "motion": "turns CrO₄ groups"}, {"frequency_cm-1": 55, "symmetry": "Eu (⊥ c)", "relative_intensity": 2, "raman_active": false, "kinetic_energy": "Ba 53%, O 33%"}, {"frequency_cm-1": 89, "symmetry": "A1u", "relative_intensity": null, "raman_active": false, "kinetic_energy": "O 100%", "motion": "turns CrO₄ groups"}, {"frequency_cm-1": 100, "symmetry": "Eg", "relative_intensity": null, "raman_active": true, "kinetic_energy": "O 75%, Cr 25%", "motion": "shifts CrO₄ groups"}, {"frequency_cm-1": 140, "symmetry": "Eu (⊥ c)", "relative_intensity": 5, "raman_active": false, "kinetic_energy": "O 85%", "motion": "turns CrO₄ groups"}, {"frequency_cm-1": 148, "symmetry": "A2u (∥ c)", "relative_intensity": 2, "raman_active": false, "kinetic_energy": "Ba 64%, O 18%, Cr 17%"}, {"frequency_cm-1": 160, "symmetry": "Eg", "relative_intensity": null, "raman_active": true, "kinetic_energy": "O 83%, Cr 17%", "motion": "turns CrO₄ groups"}, {"frequency_cm-1": 177, "symmetry": "A1g", "relative_intensity": null, "raman_active": true, "kinetic_energy": "Cr 56%, O 44%", "motion": "shifts CrO₄ groups"}, {"frequency_cm-1": 285, "symmetry": "Eu (⊥ c)", "relative_intensity": 28, "raman_active": false, "kinetic_energy": "Mg 77%, O 22%", "motion": "stretches Mg–O"}, {"frequency_cm-1": 359, "symmetry": "Eu (⊥ c)", "relative_intensity": 0, "raman_active": false, "kinetic_energy": "O 95%", "motion": "bends CrO₄ groups"}, {"frequency_cm-1": 368, "symmetry": "A2u (∥ c)", "relative_intensity": 3, "raman_active": false, "kinetic_energy": "Mg 63%, O 21%", "motion": "stretches Mg–O"}, {"frequency_cm-1": 371, "symmetry": "Eg", "relative_intensity": null, "raman_active": true, "kinetic_energy": "O 99%", "motion": "bends CrO₄ groups"}, {"frequency_cm-1": 424, "symmetry": "A1g", "relative_intensity": null, "raman_active": true, "kinetic_energy": "O 88%", "motion": "bends CrO₄ groups"}, {"frequency_cm-1": 425, "symmetry": "Eg", "relative_intensity": null, "raman_active": true, "kinetic_energy": "O 76%, Cr 24%", "motion": "bends CrO₄ groups"}, {"frequency_cm-1": 426, "symmetry": "A2u (∥ c)", "relative_intensity": 10, "raman_active": false, "kinetic_energy": "O 61%, Mg 29%", "motion": "bends CrO₄ groups"}, {"frequency_cm-1": 434, "symmetry": "Eu (⊥ c)", "relative_intensity": 0, "raman_active": false, "kinetic_energy": "O 65%, Cr 27%", "motion": "bends CrO₄ groups"}, {"frequency_cm-1": 916, "symmetry": "Eg", "relative_intensity": null, "raman_active": true, "kinetic_energy": "O 67%, Cr 33%", "motion": "stretches Cr–O antisymmetrically"}, {"frequency_cm-1": 937, "symmetry": "A2u (∥ c)", "relative_intensity": 21, "raman_active": false, "kinetic_energy": "O 71%, Cr 29%", "motion": "stretches Cr–O antisymmetrically"}, {"frequency_cm-1": 939, "symmetry": "Eu (⊥ c)", "relative_intensity": 100, "raman_active": false, "kinetic_energy": "O 68%, Cr 32%", "motion": "stretches Cr–O antisymmetrically"}, {"frequency_cm-1": 946, "symmetry": "A1g", "relative_intensity": null, "raman_active": true, "kinetic_energy": "O 90%", "motion": "stretches Cr–O"}, {"frequency_cm-1": 961, "symmetry": "A2u (∥ c)", "relative_intensity": 6, "raman_active": false, "kinetic_energy": "O 96%", "motion": "stretches Cr–O"}, {"frequency_cm-1": 996, "symmetry": "A1g", "relative_intensity": null, "raman_active": true, "kinetic_energy": "O 78%, Cr 22%", "motion": "stretches Cr–O antisymmetrically"}]}, "ground_state": {"method": "r²SCAN", "program": "dft", "energy_above_hull_meV_per_atom": 5, "magnetic_order": "none"}, "notes_on_the_results": {"notes": ["The Born charges, as means over directions and each element's atoms, are 2.68 for Ba, 3.10 for Mg, 3.03 for Cr and −1.48 for O. A line's dipole needn't follow from the mean Born charges, since their principal values run from −3.20 to −0.65 for O.", "The lowest vibration at Γ, at 7 cm⁻¹, is too near zero to tell whether the crystal would distort."]}, "run_times": {"this_property": ["r²SCAN DFPT Γ-point phonons, permittivity and Born charges with their ground state (12 atoms, 100 k-points, further k-points of its own for the field's response): 36 s on 16 vCPUs (Intel Xeon)."]}}